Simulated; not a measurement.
{"material": "amorphous B₆₀La₂₂Zr₁₈ oxide", "family": "silicate glasses and oxynitrides", "design": {"base": "B", "second": "La", "second_percent": 22, "third": "Zr", "third_percent": 18, "fourth": null, "fourth_percent": 0, "nitrogen": 0}, "nominal_atomic_percent": {"B": 23.17, "La": 8.49, "O": 61.39, "Zr": 6.95}, "method": "The learned potential PET-MAD-S 1.6 cooled 6 melts of about 101 atoms (starting temperature 2800 to 4000 K) at 77 to 110 K/ps, with its pressure corrected to DFT's, to 45% of their starting temperature, and then to 300 K in a few ps. r²SCAN+rVV10 then relaxed each glass's atoms and volume at 0 K. Springs kept the hot anions from pairing. So fast a quench leaves more disorder than a real glass has, and the composition may really crystallise or unmix. VASP then calculated the cells in r²SCAN+rVV10 at one k-point, without spin. A cell counts as relaxed if no force is over 0.15 eV/Å. A learned potential proposes how the ions follow a strain or a field, and directions in which it slides are pinned. That can leave one cell's modulus a fifth too high. The moduli are Voigt's averages, an upper bound. Neighbours are counted within 1.32 times the cation's usual distance to its three nearest anions, and their means are over the cations. The mean bond length averages each kind of bond's median. The formation energy is from the elements' crystals and molecules, whose runs had their own cutoff and k-meshes, with no correction. The electrons' responses are plain r²SCAN's. The spectrum is of independent electrons on a finer mesh, with the empty bands raised by HSE06's shift. Tauc's line is fitted where α is 30,000 to 200,000 per cm, and no gap is given where it ends well below the cells' lowest transitions. The index is at 633 nm, from ε∞ in a finite field, with that spectrum's dispersion.", "check_against_measurements": {"summary": "Against measurements on dense films and bulk glasses of oxides and oxynitrides, this method's mean error, and its root-mean-square error in a change, were: density 1% low and 5% (45 cases); Young's modulus 18% low and 21% (29 cases); index 1% high and 3% (34 cases); dielectric constant κ 3% low and 37% (76 cases); Tauc gap 13% low and 23% (31 cases, and 1 with no value). Over amorphous materials of all sorts, they were 1% high and 2% for 50 bond lengths, and 1% high and 13% for 53 coordination numbers. No formation energy or thermal conductivity was compared.", "properties": {"density": {"bar": "met", "least_change_taken_as_resolved": "12%"}, "Young's modulus": {"bar": "missed, with an error in a change of 21% (23% among films), against a bar of 11% and 64% for predicting no change", "least_change_taken_as_resolved": "26%"}, "refractive index": {"bar": "missed, with an error in a change of 4.1% among films, against a bar of 3.5% and 19% for predicting no change", "least_change_taken_as_resolved": "7%"}, "dielectric constant κ": {"bar": "missed, with an error in a change of 37% (45% among films), against a bar of 15% and 90% for predicting no change", "least_change_taken_as_resolved": "57%"}, "Tauc gap": {"bar": "missed, with an error in a change of 23%, against a bar of 9% and 39% for predicting no change", "least_change_taken_as_resolved": "26%"}, "mean bond length": {"bar": "missed, with an error in a change of 2.7% among films, against a bar of 2% and 22% for predicting no change", "least_change_taken_as_resolved": "4%"}, "mean coordination number": {"bar": "missed, with an error in a change of 13% (15% among films), against a bar of 10% and 69% for predicting no change", "least_change_taken_as_resolved": "17%"}}}, "density_g_per_cm3": {"mean": 4.134, "standard_error": 0.029, "cells": 6}, "youngs_modulus_gpa": {"mean": 75.207, "standard_error": 6.071, "cells": 6}, "refractive_index": {"mean": 1.818, "standard_error": 0.008, "cells": 4}, "static_dielectric_constant": {"mean": 11.568, "standard_error": 0.271, "cells": 4}, "tauc_gap_ev": {"mean": 5.894, "standard_error": 0.072, "cells": 4}, "mean_coordination": {"mean": 4.769, "standard_error": 0.021, "cells": 6}, "mean_bond_length_angstrom": {"mean": 1.986, "standard_error": 0.006, "cells": 6}, "formation_energy_ev_per_atom": {"mean": -3.092, "standard_error": 0.006, "cells": 6}, "reuss_lower_bound_on_youngs_modulus_gpa": 63.758, "neighbours": {"B": {"O": {"number": 3.114, "median_distance_angstrom": 1.381}}, "La": {"O": {"number": 7.885, "median_distance_angstrom": 2.525}}, "O": {"B": {"number": 1.172, "median_distance_angstrom": 1.381}, "La": {"number": 1.102, "median_distance_angstrom": 2.525}, "Zr": {"number": 0.726, "median_distance_angstrom": 2.143}}, "Zr": {"O": {"number": 6.429, "median_distance_angstrom": 2.143}}}, "spectrum": {"note": "Near and below the gap it includes the defect states that so fast a quench leaves.", "photon_energy_ev": [4.9, 5.4, 5.9, 6.4, 6.9, 7.4, 7.9, 8.4, 8.9], "epsilon_2": [0.0, 0.001, 0.032, 0.344, 1.245, 2.189, 2.512, 2.727, 2.945]}, "notes_on_the_results": {"remarks": ["HSE06's highest filled and lowest empty levels at Γ, which may be a defect's, lie 5.35, 5.18, 5.70, 5.79 eV apart in the cells. It puts the six levels on each side of the gap 1.26 eV further apart, on average, than r²SCAN does.", "Tauc's line is fitted to the cells' mean r²SCAN spectrum of independent electrons, raised by that much, where α is 30,000 to 200,000 cm⁻¹. α first reaches 10,000 cm⁻¹ at 6.05 eV and 100,000 cm⁻¹ at 6.65 eV.", "The cells' own indices are 1.818, 1.811, 1.805, 1.839, and those cells' mean density is 4.128 g/cm³."]}, "run_times": ["melt and quench on the learned potential PET-MAD-S 1.6 (with VASP's single points, to correct its pressure), 6 runs (101 atoms): 7,396 to 8,033 s each on 4 vCPUs (AMD EPYC).", "r²SCAN+rVV10 relaxation in VASP, 6 runs (101 atoms): 438 to 776 s each on 16 vCPUs (AMD EPYC).", "r²SCAN response to a field in VASP, 4 runs (101 atoms): 2,348 to 2,740 s each on 16 vCPUs (AMD EPYC, Intel Xeon).", "r²SCAN+rVV10 force constants in VASP, 4 runs (101 atoms): 512 to 1,416 s each on 16 vCPUs (AMD EPYC, Intel Xeon).", "r²SCAN+rVV10 elastic constants in VASP, 6 runs (101 atoms): 1,147 to 2,129 s each on 16 vCPUs (AMD EPYC).", "HSE06 levels in VASP, 4 runs (101 atoms): 261 to 343 s each on 16 vCPUs (AMD EPYC).", "r²SCAN optical spectrum in VASP, 4 runs (101 atoms): 812 to 1,924 s each on 16 vCPUs (AMD EPYC, Intel Xeon)."]}